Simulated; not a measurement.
{"formula": "SnS2", "space_group": "P-3m1", "property": "the cohesive energy, and the share of it that comes from correlation", "method": {"name": "AFQMC on cohesion, starting from the crystal as relaxed in r²SCAN+rVV10", "program": "Our DFT code; VASP 6.6.1", "as_run": ["Our DFT code calculated the energy by auxiliary-field quantum Monte Carlo (AFQMC) for the structure that r²SCAN+rVV10 relaxed, in a supercell of 9 atoms at one k-point, with a basis made from PBEsol's orbitals. VASP carried it to the infinite crystal by the random-phase approximation (RPA) on Hartree–Fock orbitals."], "by_quantity": ["cohesive energy: AFQMC"], "in_general": "Auxiliary-field quantum Monte Carlo (AFQMC), without a constraint, in a supercell of up to 168 electrons, carried to the infinite crystal by Hartree–Fock and the random-phase approximation (RPA). It leaves out vibrations and spin–orbit coupling. Our DFT code does the random walk, with harder atomic datasets than a ground state's, at their own cutoff. VASP gives Hartree–Fock and the RPA. Our own scripts choose the supercells, extrapolate in the basis and the k-mesh, and add the parts.", "caveats": ["The error is judged from tests against measurements, the walk's noise and the supercell's shape."]}, "notes": ["Our DFT code calculated the energy by auxiliary-field quantum Monte Carlo (AFQMC) for the structure that r²SCAN+rVV10 relaxed, in a supercell of 9 atoms at one k-point, with a basis made from PBEsol's orbitals. VASP carried it to the infinite crystal by the random-phase approximation (RPA) on Hartree–Fock orbitals.", "All of these leave out spin–orbit coupling, which lowers a free atom of Sn. That would make a measured cohesive energy lower by up to 0.10 eV per atom, which the error doesn't include.", "The error is judged from tests against measurements, the walk's noise and the supercell's shape. Much of it cancels between two forms of one formula, whose corrections have differed by about 0.02 eV per atom in our runs. The walk had 156 orbitals, and was carried to a complete basis by walking with more for each electron in a cell of 3 atoms."], "caution": "Some of these results are doubtful; see the notes after them.", "values": {"cohesive_energy_by_AFQMC_in_eV_per_atom": 3.65, "correction_by_AFQMC_to_the_cohesive_energy_in_eV_per_atom": -0.08, "share_of_the_cohesive_energy_that_comes_from_correlation_in_%": 52}, "structure": {"cell": {"a": 3.661, "c": 5.965}, "sites": [["Sn", "1a", 0, 0, 0], ["S", "2d", "1/3", "2/3", 0.2455]], "relaxed_in": "r²SCAN+rVV10", "starting_structure": "a measured one from the Crystallography Open Database"}, "notes_on_the_results": {"notes": ["Cohesive energy by AFQMC: 3.65 ± 0.06 eV per atom, from free atoms that are calculated in the same way, without zero-point motion.", "r²SCAN+rVV10 itself gives 3.73 eV per atom, so the correction by AFQMC is −0.08 ± 0.06.", "That correction is under twice its error, so it doesn't quite settle whether the two methods disagree.", "On the same structure, Hartree–Fock gives 1.74 eV per atom, and with the RPA's correlation on its orbitals it gives 3.18. The walk adds 0.47 to that, since the RPA overstates the free atoms' correlation more than the crystal's. So correlation gives 52 ± 1% of the cohesive energy."], "on_the_method": {"uncertainty_of_the_calculation": {"cohesive energy": "0.06 eV per atom"}}}, "run_times": {"this_calculation": ["Our DFT code, PBEsol ground state (3 atoms, 48 k-points): 1 s on 4 vCPUs (Intel Xeon).", "Our DFT code, free-projection AFQMC energy with its PBEsol orbitals, 4 runs (1 k-point): from 18 s (3 atoms, 16 correlated electrons, 52 orbitals, statistical error of 1.2 meV per atom) to 7.4 min (9 atoms, 48 correlated electrons, 156 orbitals, statistical error of 0.8 meV per atom) on 16 vCPUs (Intel Xeon), summing to 14 min."]}}